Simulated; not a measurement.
{"formula": "Mg2ZnO3", "space_group": "Cmc2_1", "property": "point defect", "of": {"defect": "interstitial Zn"}, "method": {"name": "HSE06 supercell at one k-point, with the atoms held where r²SCAN left them after a search in PBEsol, and corrected for its size", "program": "VASP 6.6.1, with our DFT code for the band gap and the permittivities, and pydefect 0.10.1 for the correction"}, "notes": ["Charges from +2 to 0 were calculated, in a supercell of 72 atoms whose images lie 9.8 Å apart. There, at one mean-value k-point, away from Γ, VASP relaxed six defect structures with PBEsol, and then, with r²SCAN, the best at each charge that the defect held. A relaxation stops, often at its first step in the second functional, once it is predicted to gain under 4 meV more in the first or 8 meV in the second, and that gain is counted. One that runs out of steps may have up to 50 meV left. The size correction (after Kumagai and Oba) uses a static permittivity of 6.1 to 7.3 by axis.", "Each charge's spin was chosen at a k-point that splits degenerate levels, and in PBEsol unless another came close there, so a higher one may be the true one. Only its likeliest places were calculated, so a lower one may have been missed. Only the nearest neighbours are listed, so longer bonds may be left out.", "The remaining notes are on the crystal's structure and ground state.", "The gap in r²SCAN is typically 20 to 30% too narrow, by our tests."], "caution": "Some of these results are doubtful; see the notes after them.", "values": {"host_band_gap_eV": 4.3, "stable_charges": [2, 1, 0], "further_charges_may_be_stable": true, "transition_levels": [{"charges": "+2/+1", "above_valence_band_eV": 3.63, "below_conduction_band_eV": 0.67}, {"charges": "+1/0", "above_valence_band_eV": null, "below_conduction_band_eV": null}]}, "structure": {"cell": {"a": 9.781, "b": 5.645, "c": 5.131}, "sites": [["Mg", "8b", 0.1663, 0.168, 0], ["Zn", "4a", 0, 0.3324, 0.4979], ["O", "4a", 0, 0.3329, 0.8865], ["O", "8b", 0.1677, 0.1648, 0.3856]], "relaxed_in": "r²SCAN", "starting_structure": "a calculated one from the Alexandria database"}, "ground_state": {"method": "r²SCAN", "program": "our DFT code", "energy_above_hull_meV_per_atom": 72, "magnetic_order": "none"}, "notes_on_the_results": {"notes": ["VASP then ran HSE06 on two of the defect's structures and on the perfect cell, with the atoms held. Those are the states that were stable in r²SCAN or might become so, and the hybrid hasn't tested any other charge. The valence-band top is the perfect cell's highest level, moved by r²SCAN's step from its k-point to the true top, and the gap of 4.3 eV is HSE06's by our DFT code.", "As the Fermi level rises through the gap, the defect's charge goes from +2 to +1, then 0. (+2/+1) lies 3.63 eV above the valence-band top and 0.67 eV below the conduction-band bottom. (+1/0) isn't settled: at a charge of 0, a further electron may well be held like the one before it, but this method can't show by how much. It isn't known whether the defect can turn negative.", "Counting from the valence-band top, the study from r²SCAN's energies, in the same gap, has (+2/+1) at 3.01 eV; (+1/0) not settled. That study's energy at a charge of +1 isn't plain r²SCAN's, whose self-interaction tends to spread a carrier. The trapped electron's energy is taken from its orbital, as calculated in the same structure without that carrier. Not all of that study's levels are settled.", "At a charge of +2, it has 6 O at 1.99 to 2.43 Å, 1 Zn at 2.39 Å and 1 Mg at 2.41 Å. At a charge of +1, with one unpaired electron and 58% of the atoms' spin on one Zn and two O, it has 3 O at 1.92 to 2.32 Å and 1 Zn at 2.34 Å, and one Zn atom has moved 0.8 Å away from it.", "With self-interaction taken out, the study in r²SCAN traps an electron 1.29 eV from the conduction-band bottom, at a charge of +1. Methods can differ by half an eV or more on such a carrier, even on one structure.", "HSE06 often makes so wide a gap too narrow, by a few tenths of an eV or, in the widest, by over 2 eV, so levels may lie further from one edge or both than is given, and one just inside the true gap may be missed.", "The remaining notes are on the crystal's structure and ground state.", "Another structure of this formula, one from the Materials Project in space group P-3m1, lies 38 meV per atom below the crystal."], "on_the_method": {"known_error": "This sort of defect wasn't checked systematically, but donors' levels deeper than 0.1 eV were 0.3 eV from measured ones on average, and anion vacancies' 0.5 eV."}}, "run_times": {"this_property": ["Our DFT code, r²SCAN single point (12 atoms, 72 k-points): 8 s on 4 vCPUs (AMD EPYC).", "Our DFT code, HSE06 single point (12 atoms, 36 k-points): 18 s on 16 vCPUs (AMD EPYC).", "Our DFT code, r²SCAN single point with band energies (12 atoms, 150 k-points, bands at 4 k-points): 12 s on 4 vCPUs (AMD EPYC).", "Our DFT code, r²SCAN DFPT Γ-point phonons, permittivity and Born charges with their ground state (12 atoms, 72 k-points, further k-points of its own for the field's response): 24 s on 16 vCPUs (AMD EPYC).", "pydefect, finite-size charge corrections, 12 runs: 2 to 5 s each on 4 vCPUs (AMD EPYC), summing to 35 s.", "Its runs, timed or not, include those on the perfect crystal, and the semilocal search for the defect's structures."]}}